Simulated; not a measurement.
{"formula": "LiTiS2", "space_group": "R-3m", "property": "band gap", "method": {"name": "HSE06, without phonons or spin–orbit coupling", "program": "dft", "known_error": "In our tests on 44 magnetic insulators of 3d metals, HSE06 missed the measured gap, mostly an edge of absorption, by 0.7 eV on average, and was usually too wide."}, "notes": ["Whether the gap is direct is judged in the zone of the magnetic cell, which is twice as large as the crystal's primitive cell and folds its bands.", "HSE06 can hold up moments and open a false gap in a compound that is really a metal, as many with one d electron or a mixed valence are.", "The remaining notes are on the crystal's structure and ground state.", "A real form can lie above another if it is made at high pressure or temperature. DFT can also misrank two forms, as r²SCAN puts rutile above anatase, and hcp Co above bcc.", "Without a U, r²SCAN can turn an insulating sulfide or selenide with moments into a metal, as r²SCAN did GaV₄S₈ in our tests, though most such metals had no gap in HSE06 either.", "r²SCAN can give a metal moments that are too large, or that the real one lacks, and can choose the wrong order."], "caution": "Some of these results are doubtful; see the notes after them.", "structure": {"cell": {"a": 3.516, "c": 18.205}, "sites": [["Li", "3a", 0, 0, 0], ["Ti", "3b", 0, 0, 0.5], ["S", "6c", 0, 0, 0.2452]], "relaxed_in": "r²SCAN", "starting_structure": "a calculated one from the Materials Project"}, "values": {"band_gap_eV": 1.53, "gap_type": "indirect", "least_direct_gap_eV": 1.81, "sizes_of_the_largest_moments_within_atomic_spheres_μB": {"Ti": 0.79}}, "ground_state": {"method": "r²SCAN", "program": "dft", "energy_above_hull_meV_per_atom": 7, "band_gap_eV": 0.0, "magnetic_order": "antiferromagnetic"}, "notes_on_the_results": {"notes": ["HSE06's state is the lower of two that were found with the d or f orbitals filled differently, by 48 meV per atom.", "The structure was relaxed as a metal's, since r²SCAN leaves it no gap.", "The remaining notes are on the crystal's structure and ground state.", "The crystal lies 7 meV per atom above another structure of this formula, a measured one (COD 1529788) in space group P-3m1."]}, "run_times": {"this_property": ["HSE06 single point with band energies, 5 runs (8 atoms, 128 k-points, spin-polarised): from 1.7 min (bands at 4 k-points) to 5.1 min (bands at 15 k-points) on 16 vCPUs (AMD EPYC), summing to 16 min.", "PBEsol+U single point (8 atoms, 16 k-points, spin-polarised): 4 s on 4 vCPUs (AMD EPYC).", "PBEsol+U search for the lowest filling of the orbitals (8 atoms, 16 k-points, spin-polarised, light settings): 30 s on 4 vCPUs (AMD EPYC).", "PBEsol+U single point (8 atoms, 16 k-points, spin-polarised): 5 s on 4 vCPUs (AMD EPYC).", "Together these used 4.4 vCPU-hours."]}}